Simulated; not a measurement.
{"property": "core-level binding energies and their shifts (XPS)", "molecule": "Me2NNH2", "molecule_name": "1,1-dimethylhydrazine", "structure_from": "One conformer of a single free molecule, which r²SCAN+rVV10 in our DFT code relaxed from the learned potential OrbMol's. Some such vapours are largely dimers, and some of these compounds may never have been made.", "series": ["Core levels of the hydrazines, as free molecules, changing the alkyl groups"], "definition": "A binding energy is the energy that takes one electron out of that atom's core shell, with the other electrons relaxed and the nuclei held, as in the main line of an X-ray photoelectron spectrum (XPS). It counts from the vacuum level. A shift is this line less the other, so that a positive one is a higher binding energy. Its initial-state part is the change in the depth of the shell's Kohn–Sham level without a hole, and its final-state part is the rest, which is negative where the hole is better screened. Satellites, multiplets and vibrations are left out.", "method": "Plane-wave PAW DFT in VASP 6.6.1, in r²SCAN, HSE06, RPBE and PBEsol, all on that one structure, with a cutoff of 450 eV, real-space projectors, Gaussian smearing of 0.05 eV and a cube 15 Å wide, with the Coulomb kernel cut off. The PAW files are C, N_GW and H. Each energy is the difference of two self-consistent total energies, with and without the hole (ΔSCF). The hole is spherical and has no spin, and the rest of the core is frozen. The runs have no spin. The electron leaves the molecule. With a hole the bands' fillings are held, with few or no empty bands, so VASP's warnings of too few bands and of their order are expected. The energy is minimised until a step gains under 3 meV, or for at most 40 steps (twice, if those still gain over 30), in PBEsol from the ground state's orbitals, and then in each other functional from the last one's. That aims at the state which grows out of the ground state, though where the hole pulls an empty level down, electrons can drift into it. Charges are Bader's, from critic2, and count the hole's own. They're only a rough guide to a shift, since a hole makes its atom's basin swell, and the border between two atoms of one element moves easily.", "scale": "The calculation gives only differences, so each functional is made to match one measured line of each element, which no shift depends on: C 1s at 290.84 eV in CH4 gas (as given by Wang and Chong, 2025); N 1s at 405.52 eV in NH3 gas (as given by Jana and Herbert, 2023).", "known_errors": "Our lab check was on free molecules. r²SCAN missed 90 measured shifts between two gases or two atoms of one by 0.14 eV on average, or 7% of their mean size (HSE06 by 0.16 eV, RPBE by 0.21 eV and PBEsol by 0.17 eV), and by 0.8 at most, and had the right sign in 86 of the 86 of 0.2 eV or more. That met our own marks. On the molecules by which we chose the PAW files, r²SCAN's shifts differed on average from those of all-electron PySCF, whose whole core relaxes, by 0.05 eV for C (1%; 10 molecules; 0.03 eV in the final-state part alone) and 0.04 eV for N (1%; 8 molecules; 0.02 eV in the final-state part alone). A line also depends on its structure: bonds 0.02 Å shorter moved one molecule's Hf 4f by 0.22 eV.", "second_code": "PySCF repeated the shifts on the same structures, also with a spherical hole that has no spin, but always in the line's own shell, and with the whole core relaxed. Its r²SCAN has all electrons, scalar relativity (X2C), and Dyall's triple-zeta basis, with its core functions on the hole's atom. That missed 84 of our check's measured shifts by 0.14 eV on average, or 7%, where VASP's r²SCAN missed them by 0.13. Its CCSD(T) correlates the valence of a Hartree–Fock state, in which our own script holds the hole as a fixed potential. It has no relativity, and def2-TZVP, which is uncontracted on the hole's atom. That missed 59 of our check's measured shifts by 0.07 eV on average, or 3%, where VASP's r²SCAN missed them by 0.10.", "lines": [{"line": "C 1s", "atom": "C1", "which_is": "C bonded to 3 H and N", "atoms_like_it_with_itself": 2, "bond_lengths_ang": {"H": [1.09, 1.09, 1.11], "N": [1.45]}, "binding_energy_eV": {"r²SCAN": 291.26, "HSE06": 291.28, "RPBE": 291.22, "PBEsol": 291.28}, "shifts": [{"from": "free CH4's C bonded to 4 H", "eV": {"r²SCAN": 0.42, "HSE06": 0.44, "RPBE": 0.38, "PBEsol": 0.44}, "initial-state_part_in_r²SCAN_eV": 0.91, "final-state_part_in_r²SCAN_eV": -0.49}], "that_shift_in_PySCF": {"eV": {"r²SCAN": 0.41, "CCSD(T)": 0.45}}, "in_r²SCAN": {"bader_charge_without_and_with_the_hole_e": [0.38, -0.76], "range_of_the_like_atoms'_initial-state_shifts_from_this_one_eV": [0.0, 0.19]}}, {"line": "N 1s", "atom": "N2", "which_is": "N bonded to N and 2 C", "atoms_like_it_with_itself": 1, "bond_lengths_ang": {"N": [1.43], "C": [1.45, 1.45]}, "binding_energy_eV": {"r²SCAN": 405.56, "HSE06": 405.63, "RPBE": 405.53, "PBEsol": 405.72}, "shifts": [{"from": "free NH3's N bonded to 3 H", "eV": {"r²SCAN": 0.04, "HSE06": 0.11, "RPBE": 0.01, "PBEsol": 0.2}, "initial-state_part_in_r²SCAN_eV": 1.2, "final-state_part_in_r²SCAN_eV": -1.16}], "that_shift_in_PySCF": {"eV": {"r²SCAN": 0.05, "CCSD(T)": 0.02}}, "in_r²SCAN": {"bader_charge_without_and_with_the_hole_e": [-0.75, -0.82]}}, {"line": "N 1s", "atom": "N3", "which_is": "N bonded to 2 H and N", "atoms_like_it_with_itself": 1, "bond_lengths_ang": {"H": [1.01, 1.03], "N": [1.43]}, "binding_energy_eV": {"r²SCAN": 405.51, "HSE06": 405.56, "RPBE": 405.46, "PBEsol": 405.56}, "shifts": [{"from": "free NH3's N bonded to 3 H", "eV": {"r²SCAN": -0.01, "HSE06": 0.04, "RPBE": -0.06, "PBEsol": 0.04}, "initial-state_part_in_r²SCAN_eV": 0.79, "final-state_part_in_r²SCAN_eV": -0.8}], "that_shift_in_PySCF": {"eV": {"r²SCAN": 0.0, "CCSD(T)": 0.11}}, "in_r²SCAN": {"bader_charge_without_and_with_the_hole_e": [-0.8, -0.88]}}], "agreement_of_the_functionals": {"shifts_whose_sign_they_agree_on": 1, "shifts_whose_sign_they_disagree_on": 0, "other_shifts_within_0.1_eV_of_zero_in_one_or_more": 2, "their_mean_span": "0.12 eV, or 73% of the shifts' mean size"}, "structure": {"about": "In Å. The atoms with lines are numbered.", "atoms": ["C1 0.00 0.00 0.00", "N2 0.22 1.35 0.47", "N3 -0.68 2.21 -0.24", "C 1.60 1.75 0.30", "H 0.64 -0.68 0.57", "H 0.24 -0.11 -1.07", "H -1.04 -0.27 0.15", "H 1.91 1.74 -0.76", "H 1.74 2.77 0.68", "H 2.25 1.08 0.86", "H -0.29 2.42 -1.17", "H -0.71 3.09 0.27"]}, "run_times": ["a molecule's ground state and core hole in PySCF, in r²SCAN, 3 runs (12 atoms): 78 to 104 s each on 16 vCPUs (AMD EPYC, Intel Xeon).", "a molecule's ground state and core hole in PySCF, in CCSD(T), 3 runs (12 atoms): 174 to 275 s each on 16 vCPUs (AMD EPYC, Intel Xeon)."]}